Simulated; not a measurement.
{"formula": "Ni9CuGa2", "space_group": "P4/mmm", "property": "electric field gradients and quadrupole couplings", "method": {"name": "r²SCAN", "program": "our DFT code", "known_error": "In our tests on 74 crystals, none a known magnet or with a U, 83 quadrupole couplings lay typically 10% from the measured ones, but small ones can be far off, and in four salts with nearly degenerate d orbitals Fe's Mössbauer splittings were mostly 1.6 to 3 times too large."}, "notes": ["The gradients are for atoms at rest. Vzz is the tensor's principal value of largest size. A coupling is the size of eQVzz/h, for the isotope's tabulated quadrupole moment Q (Stone, IAEA, INDC(NDS)-0833, 2021). A site's number counts its element's sites in the structure's order.", "The gradient at Ni1, Ni2, Ni3 and Ni4 is less sure than the known error says. In our repeats of gradients over 0.3 × 10²¹ V/m² that passed our other checks, our DFT code's and VASP's sizes differed by over a quarter at 17 of 48 sites of Ni and 12 of 44 of Ir, against 4% of all others.", "The gradients are those of the magnetic state, whose order, uneven filling of the orbitals or slight distortion can give a site a gradient or an asymmetry that the structure's symmetry forbids. Where it makes a site's atoms differ, the largest is given. An NQR line leaves out the hyperfine field of that order, which would split it.", "The remaining notes are on the crystal's structure and ground state.", "r²SCAN can give a metal moments that are too large, or that the real one lacks, and can choose the wrong order."], "caution": "Some of these results are doubtful; see the notes after them.", "values": {"sites": {"Ni1": {"Vzz_1e21_V_per_m2": 1.37, "asymmetry": 0.0, "isotope": "61Ni", "quadrupole_coupling_size_MHz": 5.38, "highest_NQR_line_MHz": 2.69}, "Ni2": {"Vzz_1e21_V_per_m2": -1.87, "asymmetry": 0.25, "isotope": "61Ni", "quadrupole_coupling_size_MHz": 7.33, "highest_NQR_line_MHz": 3.7}, "Ni3": {"Vzz_1e21_V_per_m2": -1.55, "asymmetry": 0.0, "isotope": "61Ni", "quadrupole_coupling_size_MHz": 6.07, "highest_NQR_line_MHz": 3.04}, "Ni4": {"Vzz_1e21_V_per_m2": -0.3, "asymmetry": 0.08, "isotope": "61Ni", "quadrupole_coupling_size_MHz": 1.17, "highest_NQR_line_MHz": 0.587}, "Cu": {"Vzz_1e21_V_per_m2": -0.2, "asymmetry": 0.0, "Vzz_axis": "along c", "isotope": "63Cu", "quadrupole_coupling_size_MHz": 1.06, "highest_NQR_line_MHz": 0.53}, "Ga": {"Vzz_1e21_V_per_m2": -0.36, "asymmetry": 0.0, "isotope": "69Ga", "quadrupole_coupling_size_MHz": 1.47, "highest_NQR_line_MHz": 0.737}}}, "structure": {"cell": {"a": 3.531, "c": 10.548}, "sites": [["Ni", "1a", 0, 0, 0], ["Ni", "2e", 0, 0.5, 0.5], ["Ni", "2g", 0, 0, 0.3324], ["Ni", "4i", 0, 0.5, 0.1641], ["Cu", "1c", 0.5, 0.5, 0], ["Ga", "2h", 0.5, 0.5, 0.3314]], "relaxed_in": "r²SCAN", "starting_structure": "a calculated one from the Alexandria database"}, "ground_state": {"method": "r²SCAN", "program": "our DFT code", "energy_above_hull_meV_per_atom": 27, "magnetic_order": "ferromagnetic"}, "notes_on_the_results": {"notes": ["By Löwdin's projections, Cu's d orbitals hold 9.72 electrons, and dxy + dx²−y² − (dxz + dyz)/2 − dz² is −0.01, with z along the axis of Vzz. These counts move charge from anions to cations, so they compare only between sites with like neighbours, and to about 0.03 electron. A positive imbalance makes Vzz more positive, but uneven p orbitals, which aren't counted, often outweigh it.", "At Ni1, Ni2, Ni3, Ni4 and Ga, a coarser mesh of k-points may change the gradient by up to a quarter, or by 0.04 × 10²¹ V/m² where it is small."]}, "run_times": {"this_property": ["Our DFT code, r²SCAN single point with electric field gradients, 2 runs (12 atoms, spin-polarised): 46 s (726 k-points) and 66 s (1,352 k-points) on 16 vCPUs (AMD EPYC).", "Our DFT code, r²SCAN single point (12 atoms, 726 k-points, spin-polarised): 49 s on 16 vCPUs (AMD EPYC).", "Together these used 43 vCPU-minutes."]}}